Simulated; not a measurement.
{"formula": "ZnGa7", "space_group": "Fm-3m", "property": "plasma frequency and Fermi velocity", "method": {"name": "r²SCAN", "program": "The DFT code and BoltzTraP2 26.3.1", "known_error": "In our tests on 28 metals, its plasma frequencies missed the measured ones by 13% in the median and were mostly too high, most of all in the magnets Fe and FeSn, at 1.7 and 2.6 times the measured."}, "notes": ["BoltzTraP2 interpolated the bands from 5984 irreducible k-points. The sums over the Fermi surface are at 300 K, without spin–orbit coupling. The plasma frequency is Drude's, unscreened. All electrons are taken to have one mean free path λ, which isn't calculated. Correlations that make electrons heavier are left out."], "structure": {"cell": {"a": 8.222}, "sites": [["Zn", "4a", 0, 0, 0], ["Ga", "4b", 0.5, 0.5, 0.5], ["Ga", "24d", 0, 0.25, 0.25]], "relaxed_in": "r²SCAN", "starting_structure": "a calculated one from the Alexandria database"}, "values": {"plasma_frequency_eV": 11.05, "rms_fermi_velocity_1e5_m_per_s": 15.6, "resistivity_times_mean_free_path_1e-16_ohm_m2": 6.59}, "ground_state": {"method": "r²SCAN", "program": "dft", "energy_above_hull_meV_per_atom": 135, "magnetic_order": "none"}, "notes_on_the_results": {"notes": ["On their own k-mesh, these sums have 0.34 states per eV and atom at the Fermi level."]}, "run_times": {"this_property": ["r²SCAN single point with band energies, 3 runs (8 atoms, 7×7×7 k-mesh): from 8 s (bands at 29 k-points) to 13 s (bands at 145 k-points) on 4 vCPUs (AMD EPYC), summing to 31 s.", "r²SCAN single point with band energies, 13 runs (8 atoms, 7×7×7 k-mesh): from 8 s (bands at 335 k-points) to 24 s (bands at 1,994 k-points) on 16 vCPUs (AMD EPYC), summing to 3.0 min.", "BoltzTraP2, band interpolation and Boltzmann transport, 6 runs (8 atoms, 8 bands): from 17 s (72 irreducible k-points) to 2.0 min (2,168 irreducible k-points) on 4 vCPUs (AMD EPYC), summing to 3.9 min.", "BoltzTraP2, band interpolation and Boltzmann transport (8 atoms, 8 bands, 5,984 irreducible k-points): 8.1 min on 32 vCPUs (AMD EPYC).", "Together these used 5.4 vCPU-hours."]}}